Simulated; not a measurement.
{"formula": "Sr2PtAgN", "space_group": "P4/mmm", "property": "plasma frequency and Fermi velocity", "method": {"name": "r²SCAN", "program": "The DFT code and BoltzTraP2 26.3.1", "known_error": "In our tests on 28 metals, its plasma frequencies missed the measured ones by 13% in the median and were mostly too high, most of all in the magnets Fe and FeSn, at 1.7 and 2.6 times the measured."}, "notes": ["BoltzTraP2 interpolated the bands from 7776 irreducible k-points. The sums over the Fermi surface are at 300 K, without spin–orbit coupling. The plasma frequency is Drude's, unscreened. All electrons are taken to have one mean free path λ, which isn't calculated. Correlations that make electrons heavier are left out."], "structure": {"cell": {"a": 5.421, "c": 3.847}, "sites": [["Sr", "2e", 0, 0.5, 0.5], ["Pt", "1a", 0, 0, 0], ["Ag", "1c", 0.5, 0.5, 0], ["N", "1b", 0, 0, 0.5]], "relaxed_in": "r²SCAN", "starting_structure": "a calculated one from the Alexandria database"}, "values": {"plasma_frequency_eV": 3.91, "rms_fermi_velocity_1e5_m_per_s": 6.1, "resistivity_times_mean_free_path_1e-16_ohm_m2": 20.4, "lowest_plasma_frequency_eV": 3.22, "highest_plasma_frequency_eV": 4.99, "resistivity_times_mean_free_path_along_best_axis_1e-16_ohm_m2": 12.3, "resistivity_times_mean_free_path_along_worst_axis_1e-16_ohm_m2": 30.3}, "ground_state": {"method": "r²SCAN", "program": "dft", "energy_above_hull_meV_per_atom": 75, "magnetic_order": "none"}, "notes_on_the_results": {"notes": ["The plasma frequency is 3.22 eV in the ab plane and 4.99 along c, with a root mean square of 3.91. On their own k-mesh, these sums have 0.35 states per eV and atom at the Fermi level.", "The resistivity times λ is 30.3 × 10⁻¹⁶ Ω m² in the ab plane and 12.3 along c, with a harmonic mean of 20.4."]}, "run_times": {"this_property": ["r²SCAN single point with band energies, 7 runs (5 atoms, 350 k-points): from 11 s (bands at 180 k-points) to 20 s (bands at 320 k-points) on 4 vCPUs (AMD EPYC), summing to 1.9 min.", "r²SCAN single point with band energies, 8 runs (5 atoms, 350 k-points): from 8 s (bands at 441 k-points) to 22 s (bands at 1,944 k-points) on 16 vCPUs (AMD EPYC), summing to 2.0 min.", "BoltzTraP2, band interpolation and Boltzmann transport, 5 runs (5 atoms, 4 bands): from 6 s (441 irreducible k-points) to 57 s (2,873 irreducible k-points) on 4 vCPUs (Intel Xeon), summing to 90 s.", "BoltzTraP2, band interpolation and Boltzmann transport (5 atoms, 4 bands, 7,776 irreducible k-points): 6.5 min on 32 vCPUs (AMD EPYC).", "Together these used 4.2 vCPU-hours."]}}